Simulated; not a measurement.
{"formula": "Mn3IrTe8", "space_group": "R-3m", "property": "magnetic ground state among collinear orders", "method": {"name": "r²SCAN+rVV10", "program": "dft", "known_error": "On metals of V to Ni other than oxides and halides in our tests, it told rightly whether a magnet has a net moment or is an antiferromagnet in 82 of 96, made strong magnets' net moments 14% too large on average, and gave moments to 13 of 22 that have no magnetic order. Its competing phases and elements may have used any of our builds. Put on one zero, their energies agreed within 0.13 meV per atom in nine of ten, but about one magnetic run in fifty ended in another state."}, "notes": ["The moments are spins alone, and a site's is that within a sphere whose radius is about 0.4 of its atom's shortest bond.", "A label such as Te1 counts that element's sites, in the structure's order.", "The values with spin–orbit coupling rest on a further run, with no atom moved and the spins started along c. All the others leave it out.", "The polarisation is averaged over about 0.1 eV.", "Moments that are too large can reverse the polarisation's sign, as they do in iron.", "In our tests, without rVV10, r²SCAN made most magnetic metals' net moments too large, a few by over half. A weak moment can be several times too large, and even a large one may not be real."], "caution": "Some of these results are doubtful; see the notes after them.", "values": {"magnetic_order": "ferromagnetic", "kind_of_order_is_decided_in_this_method": true, "net_moment_μB_per_formula_unit": 8.71, "magnetisation_T": 0.32, "site_moments_μB": {"Mn": 3.56, "Ir": -0.13, "Te1": -0.2, "Te2": -0.16}, "spin_polarisation_at_fermi_level_percent": 46, "with_spin_orbit": {"sizes_of_spin_moments_μB": {"Mn": 3.59, "Te": 0.16}, "net_spin_moment_μB_per_formula_unit": 9.0}, "without_it_on_the_same_k_points": {"sizes_of_spin_moments_μB": {"Mn": 3.58, "Te": 0.17}, "net_spin_moment_μB_per_formula_unit": 8.82}, "list_of_orders": [{"order": "parallel spins", "energy_meV_per_magnetic_atom": 0}, {"order": "spins opposed in none of the Mn–Mn pairs at 3.85 Å, all at 6.62 Å and none at 6.67 Å", "energy_meV_per_magnetic_atom": 12.6}, {"order": "spins opposed in 1/3 of the Mn–Mn pairs at 3.85 Å, 1/6 at 6.62 Å and 2/3 at 6.67 Å", "energy_meV_per_magnetic_atom": 35}, {"order": "spins opposed in 1/3 of the Mn–Mn pairs at 3.85 Å, 1/3 at 6.62 Å and 2/3 at 6.67 Å", "energy_meV_per_magnetic_atom": 36}]}, "structure": {"cell": {"a": 7.696, "c": 18.734}, "sites": [["Mn", "9d", 0.5, 0, 0.5], ["Ir", "3b", 0, 0, 0.5], ["Te", "6c", 0, 0, 0.2482], ["Te", "18h", 0.164, 0.836, 0.5809]], "relaxed_in": "r²SCAN+rVV10", "starting_structure": "a calculated one from the Alexandria database"}, "ground_state": {"method": "r²SCAN+rVV10", "program": "dft", "energy_above_hull_meV_per_atom": 44}, "notes_on_the_results": {"notes": ["By their coarse meshes of k-points, the list's energies can be several meV off.", "This is the lowest state found from eight collinear starts. The list's distances and energies, per Mn, are from rougher runs with fewer k-points, on the structure relaxed from parallel spins. With the two compared states relaxed and with the full k-points, the best other state lies 12.7 meV per Mn higher. The list leaves out further states, from +51 up."]}}